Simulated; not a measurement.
{"formula": "Sr2Ir3InSn4", "space_group": "P-4m2", "property": "plasma frequency and Fermi velocity", "method": {"name": "r²SCAN", "program": "The DFT code and BoltzTraP2 26.3.1", "known_error": "In our tests on 28 metals, its plasma frequencies missed the measured ones by 13% in the median and were mostly too high, most of all in the magnets Fe and FeSn, at 1.7 and 2.6 times the measured."}, "notes": ["BoltzTraP2 interpolated the bands from 550 irreducible k-points. The sums over the Fermi surface are at 300 K, without spin–orbit coupling. The plasma frequency is Drude's, unscreened. All electrons are taken to have one mean free path λ, which isn't calculated. Correlations that make electrons heavier are left out."], "values": {"plasma_frequency_eV": 4.15, "rms_fermi_velocity_1e5_m_per_s": 5.05, "resistivity_times_mean_free_path_1e-16_ohm_m2": 15.1, "lowest_plasma_frequency_eV": 2.64, "highest_plasma_frequency_eV": 4.73, "resistivity_times_mean_free_path_along_best_axis_1e-16_ohm_m2": 11.8, "resistivity_times_mean_free_path_along_worst_axis_1e-16_ohm_m2": 34.7}, "structure": {"cell": {"a": 4.542, "c": 11.366}, "sites": [["Sr", "2g", 0, 0.5, 0.258], ["Ir", "1a", 0, 0, 0], ["Ir", "2g", 0, 0.5, 0.6229], ["In", "1b", 0.5, 0.5, 0], ["Sn", "1c", 0.5, 0.5, 0.5], ["Sn", "1d", 0, 0, 0.5], ["Sn", "2g", 0, 0.5, 0.8536]], "relaxed_in": "r²SCAN", "starting_structure": "a calculated one from the Alexandria database"}, "ground_state": {"method": "r²SCAN", "program": "dft", "energy_above_hull_meV_per_atom": 95, "magnetic_order": "none"}, "notes_on_the_results": {"notes": ["The plasma frequency is 4.73 eV in the ab plane and 2.64 along c, with a root mean square of 4.15. On their own k-mesh, these sums have 0.61 states per eV and atom at the Fermi level.", "The resistivity times λ is 11.8 × 10⁻¹⁶ Ω m² in the ab plane and 34.7 along c, with a harmonic mean of 15.1."]}, "run_times": {"this_property": ["r²SCAN single point with band energies (10 atoms, 196 k-points, bands at 42 k-points): 67 s on 4 vCPUs (Intel Xeon).", "r²SCAN single point with band energies, 6 runs (10 atoms, 196 k-points): from 11 s (bands at 234 k-points) to 69 s (bands at 320 k-points) on 16 vCPUs, summing to 3.3 min.", "BoltzTraP2, band interpolation and Boltzmann transport, 4 runs (10 atoms, 7 bands): from 4 s (93 irreducible k-points) to 6 s (550 irreducible k-points) on 4 vCPUs (AMD EPYC), summing to 20 s.", "Together these used 58 vCPU-minutes."]}}